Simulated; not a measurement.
{"formula": "RbK3Na2Cl6", "space_group": "C2/m", "property": "spin–orbit splittings at the band edges", "method": {"name": "r²SCAN with spin–orbit coupling", "program": "dft", "known_error": "In our tests on 11 semiconductors with no atom heavier than tellurium, r²SCAN's split-off energies were typically 5% under the measured ones (in Carrier and Wei, arXiv:cond-mat/0403409), while its gaps are usually too narrow, and its spin splittings have had only one test against measurement (Sakano et al., arXiv:1205.3005)."}, "notes": ["The bands, and so the gap, were made self-consistent with spin–orbit coupling, with no atom moved.", "The crystal has an inversion, which with time reversal keeps every level twofold, so no band's spins are split.", "The remaining notes are on the crystal's structure and ground state.", "The gap of a halide in r²SCAN+rVV10 is typically 25 to 35% too narrow, by our tests."], "caution": "Some of these results are doubtful; see the notes after them.", "structure": {"cell": {"a": 18.722, "b": 4.294, "c": 8.668, "beta": 103.28}, "sites": [["Rb", "2a", 0, 0, 0], ["K", "2c", 0, 0, 0.5], ["K", "4i", 0.3364, 0, 0.1697], ["Na", "4i", 0.3283, 0, 0.6573], ["Cl", "4i", 0.1719, 0, 0.1064], ["Cl", "4i", 0.1726, 0, 0.5697], ["Cl", "4i", 0.4891, 0, 0.7332]], "relaxed_in": "r²SCAN+rVV10", "starting_structure": "a calculated one from the Alexandria database"}, "values": {"r²SCAN_gap_without_the_coupling_eV": 5.73, "r²SCAN_gap_with_the_coupling_eV": 5.69, "valence_top_at": "Γ", "conduction_bottom_at": "Γ", "valence_spin_splitting_meV": 0, "valence_spin_splitting_coefficient_α_eV_Å": 0, "conduction_spin_splitting_meV": 0, "conduction_spin_splitting_coefficient_α_eV_Å": 0}, "ground_state": {"method": "r²SCAN+rVV10", "program": "dft", "energy_above_hull_meV_per_atom": 36, "magnetic_order": "none"}, "notes_on_the_results": {"notes": ["Without the coupling, the valence edge at Γ has three levels within 15 meV. With it, the second pair of levels there lies 11 meV lower than the first, and the third 129 meV lower. The closest fit to one threefold level has a split-off energy of 123 meV. That doesn't count as a value, since without the coupling another level lies only 170 meV beyond them, and may be among those pairs.", "Without the coupling, the conduction edge isn't a threefold level that lies clear of the other bands, so it gets no split-off energy."]}, "run_times": {"this_property": ["r²SCAN single point, 2 runs (12 atoms): 10 s (36 k-points) and 28 s (135 k-points) on 4 vCPUs (Intel Xeon).", "r²SCAN single point with band energies (12 atoms, 36 k-points, bands at 64 k-points): 13 s on 16 vCPUs (Intel Xeon).", "r²SCAN single point with band energies (12 atoms, 36 k-points, bands at 5 k-points): 12 s on 4 vCPUs (Intel Xeon).", "r²SCAN+SOC single point with band energies (12 atoms, 36 k-points, with a search for the band edges over many further k-points): 6 s on 16 vCPUs (AMD EPYC).", "Together these used 8.4 vCPU-minutes."]}}